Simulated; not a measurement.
{"film": "amorphous Ge₂As₃Se₅", "guest": "Zn", "method": "Plane-wave PAW DFT in our DFT code, at Γ, in fixed periodic cells with one added atom of the guest. Many starts were proposed by a learned potential, and r²SCAN found every structure here, with a cutoff of 330 eV, coarse grids and a held total spin. Energies are single points at those structures, with a free spin and the program's search for lower electronic states, in r²SCAN, r²SCAN+rVV10 and PBEsol at 570 eV, and in HSE06 and DD-PBE0 at 510 eV. (The cutoffs are smooth, and the program's warnings quote their upper ends, 10% higher.) Another method may prefer another site, spin or path than r²SCAN's. DD-PBE0 is PBE0 with 1/ε∞ of exact exchange, here 0.14. A full shell with a wide gap was tested for a magnetic state only in r²SCAN. There is no spin–orbit coupling, and no thermal or zero-point term. A cell's highest filled and lowest empty Kohn–Sham levels are given where they lie at the guest, shifted for its images, which can put them outside the gap.", "cells": "The film is modelled by 6 periodic cells, with no surface, which were chosen from 10 for a low energy and a wide gap. First a learned NEP potential quenched them from the melt at a median rate of about 0.5 K/ps under 0.3 GPa, and the learned PET-MAD-S 1.6 annealed those. r²SCAN, in an earlier build of our DFT code, then aged each by keeping whichever of over 100 local disturbances lowered it, and r²SCAN+rVV10 relaxed it to zero stress. This record uses 2 of them.", "check_against_measurements": "We found no measured energy of solution or charge level to check these against. In As₂Se₃, cells with Cu, Ag or Au are stablest at −1 at mid-gap, while tracers of all three drift as about +1 in the real glass. In HSE06, +1 lies under 0.1 eV higher (4% of the gap or less). The guest's Bader charge is nearly the same at both, so the glass holds the two further electrons. Ten ions' bonds in silica, two silicate glasses and As₂Se₃ were a mean of 3.7% from those in X-ray absorption, and mostly too long, which missed our mark of 3%. The measured ions have compensating charges nearby, which these lack, and six are in a glass of another composition.", "known_errors": "Cells scatter by a median 0.14 eV, and in 10 trials another seed's first search moved the stablest energy by a mean of 0.15 eV (each about 6% of a typical one), and at worst by 0.65 eV. In cells four times as large, 9 energies at charge +1 moved by a mean of 0.02 eV (about 1%), 16 at +2 by 0.10 eV (2%), and 10 at higher charges by 0.25 eV (5%), and at worst by 0.53 eV. About a tenth of charged sites have a potential that is centred away from the guest, and can be further off. VASP's r²SCAN, at the same structures, differed from 21 energies of solution by a mean of 0.04 eV (1.5%). A search twice as hard found a site over 0.1 eV lower for 16 of 81 charges, and ended that much higher for 3. Real films have rarer and deeper sites, and other defects, than a few small cells do, and their density may differ.", "film_alone": {"atoms_in_a_cell": {"As": 30, "Ge": 20, "Se": 50}, "density_g_per_cm3": 4.48, "r²SCAN_permittivity_at_Γ_as_a_median_of_three_cells": {"static": 9.21, "optical": 6.99}, "gap_at_Γ_eV": {"r²SCAN": 1.32, "r²SCAN+rVV10": 1.31, "PBEsol": 1.06, "HSE06": 1.78, "DD-PBE0": 1.85}, "flaws_summed_over_these_cells": {"As with 4 bonds": 1, "Ge with 3 bonds": 2, "Ge with 2 bonds": 2, "Se with 3 bonds": 3, "Se with 1 bonds": 2}}, "definitions": "An energy of solution is that of moving one atom from its own crystal (hcp Zn, relaxed in each semilocal method on a dense mesh), or from the vacuum, to the lowest site found in a cell. Any electrons go to or from the middle of that method's gap. A real contact sets another Fermi level, and each eV higher adds the charge × 1 eV, so a negative energy needn't mean that the metal dissolves. A charge is the whole cell's, and needn't be the guest's oxidation state. Its images are corrected by Kumagai and Oba's scheme. Charges from 0 to +2 were tried. A learned potential relaxed over 100 starts in a cell, in its voids and its bonds, and at each charge r²SCAN relaxed the lowest few and some others. The guest replaces no atom, so a slow reaction with the film could end lower. A charge has values only if r²SCAN leaves no loose electron, hole or spin in the film in at least half of the cells, though the film's own bonds may take up or give a pair of electrons. A level under 0 or over the gap lies in a band. Two of the film's atoms count as bonded up to 0.33 Å over their covalent radii's sum, unless both are Si, Ge, B or P and they share two or more N, O or C neighbours. A bond is listed as broken or made only if their distance also changes by over 0.5 Å, and a metal's contacts with metals, Si or Ge aren't listed.", "stablest_charge_at_mid-gap": {"r²SCAN": "0", "r²SCAN+rVV10": "0", "PBEsol": "0", "HSE06": "0", "DD-PBE0": "0"}, "its_mean_energy_of_solution_eV": {"from_its_crystal": {"r²SCAN": -0.84, "r²SCAN+rVV10": -0.89, "PBEsol": -0.8}, "from_the_free_atom": {"r²SCAN": -2.31, "r²SCAN+rVV10": -2.58, "PBEsol": -2.38, "HSE06": -1.97, "DD-PBE0": -1.9}}, "mean_charge_levels_over_the_valence_edge_eV": {"r²SCAN": {"+2/0": 0.16}, "r²SCAN+rVV10": {"+2/0": 0.15}, "PBEsol": {"+2/0": 0.07}, "HSE06": {"+2/0": 0.46}, "DD-PBE0": {"+2/0": 0.45}}, "methods_agree_on": {"the_stablest_charge": true, "the_sign_from_its_crystal": true, "the_sign_from_the_free_atom": true}, "by_charge": {"0": {"mean_from_its_crystal_eV": {"r²SCAN": -0.84, "r²SCAN+rVV10": -0.89, "PBEsol": -0.8}, "mean_from_the_free_atom_eV": {"r²SCAN": -2.31, "r²SCAN+rVV10": -2.58, "PBEsol": -2.38, "HSE06": -1.97, "DD-PBE0": -1.9}, "r²SCAN_lowest_sites": {"cell 1": {"from_its_crystal_eV": -0.87, "film's_bonds_changed": {"broken": {"As–Se": 2, "Ge–Se": 2}, "made": {"As–Se": 2, "Ge–Se": 1}}, "neighbours_Å": "Ge 2.40, Se 2.41, Se 2.52, Se 2.59", "guest's_Bader_charge_e": 0.68, "cell's_moment_μB": 0, "atoms_within_3.6_Å_of_the_guest_xyz": "Ge -1.87 1.49 0.22; Se 0.20 -2.40 0.21; Se 1.43 0.47 -2.02; Se 1.55 1.22 1.68; Ge 2.83 1.55 -0.41; Ge 1.91 -2.01 -1.78"}, "cell 2": {"from_its_crystal_eV": -0.8, "film's_bonds_changed": {"broken": {"As–Se": 4, "As–As": 1}, "made": {"As–Se": 3, "As–As": 2}}, "neighbours_Å": "Se 2.42, Se 2.43, Se 2.52, Se 2.57", "guest's_Bader_charge_e": 0.78, "cell's_moment_μB": 0, "atoms_within_3.6_Å_of_the_guest_xyz": "Se 1.65 0.05 1.77; Se 0.46 -1.00 -2.16; Se -1.88 -1.25 1.10; Se -1.01 2.36 -0.20; As -1.28 1.97 2.22"}}}, "+1": {"mean_from_its_crystal_eV": {"r²SCAN": -0.21, "r²SCAN+rVV10": -0.27, "PBEsol": -0.24}, "mean_from_the_free_atom_eV": {"r²SCAN": -1.69, "r²SCAN+rVV10": -1.96, "PBEsol": -1.82, "HSE06": -1.34, "DD-PBE0": -1.28}, "r²SCAN_lowest_sites": {"cell 1": {"from_its_crystal_eV": -0.16, "charge_correction_in_that_eV": 0.14, "film's_bonds_changed": {"broken": {"As–Se": 1}}, "neighbours_Å": "Se 2.44, As 2.44, Se 2.46, Se 2.53", "guest's_Bader_charge_e": 0.74, "cell's_moment_μB": 1.0, "guest's_Hirshfeld_moment_μB": 0.03, "atoms_within_3.6_Å_of_the_guest_xyz": "Se 1.58 -1.80 0.47; As -1.06 -1.08 -1.91; Se 0.94 2.15 -0.75; Se -0.92 -0.06 2.35"}, "cell 2": {"from_its_crystal_eV": -0.27, "charge_correction_in_that_eV": 0.1, "film's_bonds_changed": {"broken": {"As–Se": 4, "As–As": 1}, "made": {"As–Se": 4, "As–As": 1}}, "neighbours_Å": "Se 2.42, Se 2.44, Se 2.51, Se 2.58", "guest's_Bader_charge_e": 0.78, "cell's_moment_μB": 1.0, "atoms_within_3.6_Å_of_the_guest_xyz": "Se 1.62 0.01 1.80; Se 0.46 -0.99 -2.18; Se -1.90 -1.23 1.09; Se -1.01 2.36 -0.19; As -1.29 1.96 2.24"}}}, "+2": {"mean_from_its_crystal_eV": {"r²SCAN": 0.16, "r²SCAN+rVV10": 0.11, "PBEsol": 0.12}, "mean_from_the_free_atom_eV": {"r²SCAN": -1.31, "r²SCAN+rVV10": -1.57, "PBEsol": -1.47, "HSE06": -1.1, "DD-PBE0": -0.96}, "r²SCAN_lowest_sites": {"cell 1": {"from_its_crystal_eV": 0.04, "charge_correction_in_that_eV": 0.45, "film's_bonds_changed": {"broken": {"As–Se": 1, "Ge–Se": 1}, "made": {"As–Se": 1, "Ge–Se": 1}}, "neighbours_Å": "Se 2.48, Ge 2.51, Se 2.62, Se 2.66, Se 2.80", "guest's_Bader_charge_e": 0.74, "cell's_moment_μB": 0, "atoms_within_3.6_Å_of_the_guest_xyz": "Se -2.10 -1.16 0.65; Ge 2.00 1.44 0.48; Se -1.16 2.00 -1.23; Se 0.81 -1.09 -2.28; Se -0.37 0.56 2.72; Se 1.49 -2.45 1.01; Ge -0.16 0.91 -3.17; Ge -1.06 -1.83 2.91"}, "cell 2": {"from_its_crystal_eV": 0.29, "charge_correction_in_that_eV": 0.56, "film's_bonds_changed": "none", "neighbours_Å": "Se 2.38, As 2.42, Se 2.54, Se 2.55", "guest's_Bader_charge_e": 0.77, "cell's_moment_μB": 0, "atoms_within_3.6_Å_of_the_guest_xyz": "Se -0.01 2.28 0.68; As -1.18 -0.41 -2.07; Se 1.58 -1.98 -0.15; Se -1.44 -1.32 1.64; Se 1.98 1.50 -1.84; Ge 2.26 1.77 1.99"}}}}, "doubts": ["Some of these results are doubtful; see the notes after them."], "notes_on_the_results": {"doubts": ["No lower charge than the stablest was tried.", "At charge 0 in cell 1, the guest binds to or undoes a flaw of the cell's own (Ge with 2 bonds, Se with 3 bonds), which may hold some of the charge, and may be rarer in a real film.", "At charge 0 in cell 2, the guest binds to or undoes a flaw of the cell's own (Se with 3 bonds), which may hold some of the charge, and may be rarer in a real film.", "At charge +1 in cell 1, in PBEsol, a hole lies in the film, or in a new bond between its anions.", "At charge +1 in cell 1, the guest binds to or undoes a flaw of the cell's own (Ge with 2 bonds), which may hold some of the charge, and may be rarer in a real film.", "At charge +1 in cell 2, in r²SCAN, r²SCAN+rVV10 and PBEsol, a hole lies in the film, or in a new bond between its anions.", "At charge +1 in cell 2, in HSE06 and DD-PBE0, much of the spin lies in the film, away from the guest.", "At charge +1 in cell 2, the guest binds to or undoes a flaw of the cell's own (Se with 3 bonds), which may hold some of the charge, and may be rarer in a real film.", "At charge +2 in cell 1, the guest binds to or undoes a flaw of the cell's own (Ge with 3 bonds, Se with 3 bonds), which may hold some of the charge, and may be rarer in a real film."]}, "run_times": ["the guest's starting places, by geometry alone, 2 runs: 10 to 18 s each on 4 vCPUs (AMD EPYC 9755).", "relaxations with a learned potential, and not DFT, 12 runs (101 atoms): 5 to 14 s each on one shared H100.", "relaxations at each charge, in r²SCAN at the searches' cutoff, in our DFT code, 2 runs (101 atoms): 103 to 120 s each on one H100.", "single points in r²SCAN, then r²SCAN+rVV10, then PBEsol, with the search for lower states, in our DFT code, 8 runs (100 to 101 atoms): 223 to 1,803 s each on 8 vCPUs (AMD EPYC, AMD EPYC 9755, Intel Xeon).", "single points in HSE06, then DD-PBE0, with the search for lower states, in our DFT code, 2 runs (100 atoms): 1,172 to 3,849 s each on 16 vCPUs (AMD EPYC, Intel Xeon).", "relaxations at each charge, in r²SCAN at the searches' cutoff, in our DFT code, 2 runs (101 atoms): 614 to 783 s each on 4 vCPUs (AMD EPYC 9755).", "single points in HSE06, then DD-PBE0, with the search for lower states, in our DFT code, 6 runs (101 atoms): 38 to 56 s each on one H100.", "relaxations of the film with the guest taken out, in r²SCAN at the searches' cutoff, in our DFT code, 2 runs (100 atoms): 1,436 to 2,393 s each on 4 vCPUs (AMD EPYC 9755).", "single points in r²SCAN, with the search for lower states, in our DFT code, 2 runs (100 atoms): 354 to 413 s each on 8 vCPUs (AMD EPYC 9755).", "the free atom in r²SCAN, in our DFT code (1 atoms): 19 s on 8 vCPUs (AMD EPYC).", "the free atom in r²SCAN+rVV10, in our DFT code (1 atoms): 18 s on 8 vCPUs (AMD EPYC).", "the free atom in PBEsol, in our DFT code (1 atoms): 8 s on 8 vCPUs (AMD EPYC).", "the free atom in HSE06, in our DFT code (1 atoms): 29 s on 8 vCPUs (AMD EPYC).", "the free atom in DD-PBE0, in our DFT code (1 atoms): 42 s on 8 vCPUs (AMD EPYC 9755).", "the guest's own crystal, relaxed in r²SCAN, in our DFT code (2 atoms): 11 s on 8 vCPUs (AMD EPYC).", "the guest's own crystal, relaxed in r²SCAN+rVV10, in our DFT code (2 atoms): 12 s on 8 vCPUs (AMD EPYC).", "the guest's own crystal, relaxed in PBEsol, in our DFT code (2 atoms): 8 s on 8 vCPUs (AMD EPYC)."]}